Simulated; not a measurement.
{"series": "Au in silicides, on a non-metal's site", "what_changes": "the host", "about": "These values are gathered from the members' own records, and the series may have further members that aren't given here. A pair of members is compared in the methods that have both. The methods disagree on it if two put it in opposite orders, each by more than any stated margin, and it's otherwise too close to tell if one is within that margin. Signs are counted likewise. A percentage is null where the mean size is within the margin. Agreement between methods doesn't show that they're right.", "quantities": [{"quantity": "the solution energy from the guest's element, with the replaced atom going to its own pure element, in eV", "methods_and_checks": [{"for": ["C49 TiSi₂ (Si site)", "TiSi (Si site)", "TiSi₂ (Si site)", "Ti₅Si₃ (Si site)", "CoSi₂ (Si site)", "NiSi (Si site)", "NiSi₂ (Si site)", "Ni₃Si (Si site)", "ZrSi₂ (Si site)", "NbSi₂ (Si site)", "MoSi₂ (Si site)", "Mo₃Si (Si site)", "CsCl-type RuSi (Si site)", "RhSi (Si site)", "Pd₂Si (Si site)", "TaSi₂ (Si site)", "WSi₂ (Si site)", "IrSi (Si site)"], "about": "Calculated in the DFT code at 0 K, at r²SCAN's structures, which began from a learned potential's search. The other methods are single points. These solution energies haven't been checked against measurements."}, {"for": ["VSi₂ (Si site)", "CoSi (Si site)"], "about": "The other methods are single points. These solution energies haven't been checked against measurements."}], "members": [{"member": "C49 TiSi₂ (Si site)", "r²SCAN": 0.21, "PBEsol": 0.32, "RPBE": 0.18, "optB86b-vdW": 0.21}, {"member": "TiSi (Si site)", "r²SCAN": 1.53, "PBEsol": 1.62, "RPBE": 1.43, "optB86b-vdW": 1.5}, {"member": "TiSi₂ (Si site)", "r²SCAN": 1.75, "PBEsol": 1.83, "RPBE": 1.62, "optB86b-vdW": 1.63}, {"member": "Ti₅Si₃ (Si site)", "r²SCAN": 1.61, "PBEsol": 1.66, "RPBE": 1.55, "optB86b-vdW": 1.54}, {"member": "VSi₂ (Si site)"}, {"member": "CoSi (Si site)"}, {"member": "CoSi₂ (Si site)", "r²SCAN": 2.33, "PBEsol": 2.3, "RPBE": 2.07, "optB86b-vdW": 2.1}, {"member": "NiSi (Si site)", "r²SCAN": 1.6, "PBEsol": 1.77, "RPBE": 1.42, "optB86b-vdW": 1.48}, {"member": "NiSi₂ (Si site)", "r²SCAN": -0.05, "PBEsol": 0.11, "RPBE": 0.2, "optB86b-vdW": 0.1}, {"member": "Ni₃Si (Si site)", "r²SCAN": 3.11, "PBEsol": 3.29, "RPBE": 2.82, "optB86b-vdW": 2.94}, {"member": "ZrSi₂ (Si site)", "r²SCAN": -0.19, "PBEsol": -0.06, "RPBE": -0.11, "optB86b-vdW": -0.11}, {"member": "NbSi₂ (Si site)", "r²SCAN": 1.75, "PBEsol": 1.75, "RPBE": 1.63, "optB86b-vdW": 1.58}, {"member": "MoSi₂ (Si site)", "note": "Its own record lists a doubt.", "r²SCAN": 2.88, "PBEsol": 2.73, "RPBE": 2.6, "optB86b-vdW": 2.55}, {"member": "Mo₃Si (Si site)", "r²SCAN": 1.99, "PBEsol": 1.97, "RPBE": 1.89, "optB86b-vdW": 1.81}, {"member": "CsCl-type RuSi (Si site)", "note": "Its own record lists a doubt.", "r²SCAN": 2.73, "PBEsol": 2.82, "RPBE": 2.63, "optB86b-vdW": 2.57}, {"member": "RhSi (Si site)", "r²SCAN": 3.36, "PBEsol": 3.37, "RPBE": 3.13, "optB86b-vdW": 3.15}, {"member": "Pd₂Si (Si site)", "r²SCAN": 1.8, "PBEsol": 2.27, "RPBE": 1.71, "optB86b-vdW": 1.91}, {"member": "TaSi₂ (Si site)", "r²SCAN": 1.53, "PBEsol": 1.5, "RPBE": 1.37, "optB86b-vdW": 1.35}, {"member": "WSi₂ (Si site)", "note": "Its own record lists a doubt.", "r²SCAN": 2.7, "PBEsol": 2.55, "RPBE": 2.4, "optB86b-vdW": 2.38}, {"member": "IrSi (Si site)", "r²SCAN": 3.44, "PBEsol": 3.32, "RPBE": 3.22, "optB86b-vdW": 3.2}]}, {"quantity": "the migration barrier of the guest and a vacancy as a pair, along the easiest direction, in eV", "methods_and_checks": [{"for": ["C49 TiSi₂ (Si site)", "TiSi (Si site)", "TiSi₂ (Si site)", "CoSi₂ (Si site)", "NiSi (Si site)", "NiSi₂ (Si site)", "ZrSi₂ (Si site)", "NbSi₂ (Si site)", "MoSi₂ (Si site)", "CsCl-type RuSi (Si site)", "RhSi (Si site)", "TaSi₂ (Si site)", "WSi₂ (Si site)", "IrSi (Si site)"], "about": "Calculated in the DFT code at 0 K, at r²SCAN's structures, which began from a learned potential's search. The other methods are single points. In compounds, activation energies were on average 51% off the measured ones, and 9 of 10 were too high. That misses our mark for the values."}, {"for": ["VSi₂ (Si site)", "CoSi (Si site)"], "about": "The other methods are single points. In compounds, activation energies were on average 51% off the measured ones, and 9 of 10 were too high. That misses our mark for the values."}], "members": [{"member": "C49 TiSi₂ (Si site)", "r²SCAN": 1.07, "PBEsol": 1.0, "RPBE": 0.93, "optB86b-vdW": 0.91}, {"member": "TiSi (Si site)", "r²SCAN": 3.17, "PBEsol": 3.05, "RPBE": 2.87, "optB86b-vdW": 2.92}, {"member": "TiSi₂ (Si site)", "r²SCAN": 1.29, "PBEsol": 1.31, "RPBE": 1.23, "optB86b-vdW": 1.15}, {"member": "VSi₂ (Si site)"}, {"member": "CoSi (Si site)"}, {"member": "CoSi₂ (Si site)", "note": "Its own record lists a doubt.", "r²SCAN": 1.54, "PBEsol": 1.46, "RPBE": 1.25, "optB86b-vdW": 1.22}, {"member": "NiSi (Si site)", "r²SCAN": 1.3, "PBEsol": 1.35, "RPBE": 1.23, "optB86b-vdW": 1.31}, {"member": "NiSi₂ (Si site)", "r²SCAN": 1.42, "PBEsol": 1.34, "RPBE": 1.1, "optB86b-vdW": 1.19}, {"member": "ZrSi₂ (Si site)", "r²SCAN": 1.41, "PBEsol": 1.4, "RPBE": 1.24, "optB86b-vdW": 1.26}, {"member": "NbSi₂ (Si site)", "r²SCAN": 0.93, "PBEsol": 0.86, "RPBE": 0.83, "optB86b-vdW": 0.8}, {"member": "MoSi₂ (Si site)", "note": "Its own record lists a doubt.", "r²SCAN": 0.81, "PBEsol": 0.7, "RPBE": 0.68, "optB86b-vdW": 0.65}, {"member": "CsCl-type RuSi (Si site)", "note": "Its own record lists a doubt.", "r²SCAN": 2.23, "PBEsol": 2.32, "RPBE": 1.95, "optB86b-vdW": 2.0}, {"member": "RhSi (Si site)", "r²SCAN": 0.87, "PBEsol": 0.82, "RPBE": 0.82, "optB86b-vdW": 0.82}, {"member": "TaSi₂ (Si site)", "r²SCAN": 0.95, "PBEsol": 0.89, "RPBE": 0.83, "optB86b-vdW": 0.86}, {"member": "WSi₂ (Si site)", "note": "Its own record lists a doubt.", "r²SCAN": 0.71, "PBEsol": 0.64, "RPBE": 0.62, "optB86b-vdW": 0.59}, {"member": "IrSi (Si site)", "r²SCAN": 1.07, "PBEsol": 1.03, "RPBE": 1.0, "optB86b-vdW": 1.03}]}, {"quantity": "the activation energy at a fixed concentration of vacancies, in eV", "methods_and_checks": [{"for": ["C49 TiSi₂ (Si site)", "TiSi (Si site)", "TiSi₂ (Si site)", "CoSi₂ (Si site)", "NiSi (Si site)", "NiSi₂ (Si site)", "ZrSi₂ (Si site)", "NbSi₂ (Si site)", "MoSi₂ (Si site)", "CsCl-type RuSi (Si site)", "RhSi (Si site)", "TaSi₂ (Si site)", "WSi₂ (Si site)", "IrSi (Si site)"], "about": "Calculated in the DFT code at 0 K, at r²SCAN's structures, which began from a learned potential's search. The other methods are single points. In compounds, activation energies were on average 51% off the measured ones, and 9 of 10 were too high. That misses our mark for the values."}, {"for": ["VSi₂ (Si site)", "CoSi (Si site)"], "about": "The other methods are single points. In compounds, activation energies were on average 51% off the measured ones, and 9 of 10 were too high. That misses our mark for the values."}], "members": [{"member": "C49 TiSi₂ (Si site)", "r²SCAN": 1.26, "PBEsol": 1.17, "RPBE": 1.08, "optB86b-vdW": 1.07}, {"member": "TiSi (Si site)", "r²SCAN": 3.03, "PBEsol": 2.94, "RPBE": 2.77, "optB86b-vdW": 2.83}, {"member": "TiSi₂ (Si site)", "r²SCAN": 0.37, "PBEsol": 0.45, "RPBE": 0.4, "optB86b-vdW": 0.35}, {"member": "VSi₂ (Si site)"}, {"member": "CoSi (Si site)"}, {"member": "CoSi₂ (Si site)", "note": "Its own record lists a doubt.", "r²SCAN": 0.54, "PBEsol": 0.5, "RPBE": 0.4, "optB86b-vdW": 0.44}, {"member": "NiSi (Si site)", "r²SCAN": 1.4, "PBEsol": 1.37, "RPBE": 1.34, "optB86b-vdW": 1.39}, {"member": "NiSi₂ (Si site)", "r²SCAN": 1.61, "PBEsol": 1.58, "RPBE": 1.34, "optB86b-vdW": 1.44}, {"member": "ZrSi₂ (Si site)", "r²SCAN": 1.64, "PBEsol": 1.61, "RPBE": 1.43, "optB86b-vdW": 1.46}, {"member": "NbSi₂ (Si site)", "r²SCAN": 0.66, "PBEsol": 0.68, "RPBE": 0.61, "optB86b-vdW": 0.62}, {"member": "MoSi₂ (Si site)", "note": "Its own record lists a doubt.", "r²SCAN": 0.95, "PBEsol": 0.87, "RPBE": 0.82, "optB86b-vdW": 0.82}, {"member": "CsCl-type RuSi (Si site)", "note": "Its own record lists a doubt.", "r²SCAN": 2.38, "PBEsol": 2.44, "RPBE": 2.0, "optB86b-vdW": 2.07}, {"member": "RhSi (Si site)", "r²SCAN": 0.25, "PBEsol": 0.33, "RPBE": 0.25, "optB86b-vdW": 0.3}, {"member": "TaSi₂ (Si site)", "r²SCAN": 0.85, "PBEsol": 0.86, "RPBE": 0.77, "optB86b-vdW": 0.81}, {"member": "WSi₂ (Si site)", "note": "Its own record lists a doubt.", "r²SCAN": 0.96, "PBEsol": 0.83, "RPBE": 0.78, "optB86b-vdW": 0.78}, {"member": "IrSi (Si site)", "r²SCAN": 0.46, "PBEsol": 0.59, "RPBE": 0.42, "optB86b-vdW": 0.5}]}, {"quantity": "the binding energy of the lowest pair of the guest and a vacancy, positive where they attract, in eV", "methods_and_checks": [{"for": ["C49 TiSi₂ (Si site)", "TiSi (Si site)", "TiSi₂ (Si site)", "CoSi₂ (Si site)", "NiSi (Si site)", "NiSi₂ (Si site)", "ZrSi₂ (Si site)", "NbSi₂ (Si site)", "MoSi₂ (Si site)", "CsCl-type RuSi (Si site)", "RhSi (Si site)", "TaSi₂ (Si site)", "WSi₂ (Si site)", "IrSi (Si site)"], "about": "Calculated in the DFT code at 0 K, at r²SCAN's structures, which began from a learned potential's search. The other methods are single points. In compounds, activation energies were on average 51% off the measured ones, and 9 of 10 were too high. That misses our mark for the values."}, {"for": ["VSi₂ (Si site)", "CoSi (Si site)"], "about": "The other methods are single points. In compounds, activation energies were on average 51% off the measured ones, and 9 of 10 were too high. That misses our mark for the values."}], "members": [{"member": "C49 TiSi₂ (Si site)", "r²SCAN": -0.19, "PBEsol": -0.17, "RPBE": -0.15, "optB86b-vdW": -0.16}, {"member": "TiSi (Si site)", "PBEsol": 0.1, "RPBE": 0.1, "optB86b-vdW": 0.1}, {"member": "TiSi₂ (Si site)", "r²SCAN": 0.92, "PBEsol": 0.86, "RPBE": 0.82, "optB86b-vdW": 0.81}, {"member": "VSi₂ (Si site)"}, {"member": "CoSi (Si site)"}, {"member": "CoSi₂ (Si site)", "note": "Its own record lists a doubt.", "r²SCAN": 1.0, "PBEsol": 0.97, "RPBE": 0.86, "optB86b-vdW": 0.78}, {"member": "NiSi (Si site)", "r²SCAN": -0.1, "PBEsol": -0.02, "RPBE": -0.12, "optB86b-vdW": -0.08}, {"member": "NiSi₂ (Si site)", "r²SCAN": -0.19, "PBEsol": -0.24, "RPBE": -0.24, "optB86b-vdW": -0.26}, {"member": "ZrSi₂ (Si site)", "r²SCAN": -0.23, "PBEsol": -0.21, "RPBE": -0.19, "optB86b-vdW": -0.2}, {"member": "NbSi₂ (Si site)", "r²SCAN": 0.27, "PBEsol": 0.17, "RPBE": 0.21, "optB86b-vdW": 0.18}, {"member": "MoSi₂ (Si site)", "note": "Its own record lists a doubt.", "PBEsol": -0.17, "optB86b-vdW": -0.17}, {"member": "CsCl-type RuSi (Si site)", "note": "Its own record lists a doubt.", "r²SCAN": -0.15, "PBEsol": -0.12, "RPBE": -0.05, "optB86b-vdW": -0.07}, {"member": "RhSi (Si site)", "r²SCAN": 0.62, "PBEsol": 0.49, "RPBE": 0.56, "optB86b-vdW": 0.52}, {"member": "TaSi₂ (Si site)", "r²SCAN": 0.11, "PBEsol": 0.03, "RPBE": 0.06, "optB86b-vdW": 0.04}, {"member": "WSi₂ (Si site)", "note": "Its own record lists a doubt.", "r²SCAN": -0.26, "PBEsol": -0.19, "RPBE": -0.16, "optB86b-vdW": -0.19}, {"member": "IrSi (Si site)", "r²SCAN": 0.62, "PBEsol": 0.43, "RPBE": 0.58, "optB86b-vdW": 0.53}]}]}